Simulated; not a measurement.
{"formula": "YAsS4", "space_group": "P-1", "property": "one free layer's structure and bands, and the energy to peel it off the crystal", "method": {"name": "r²SCAN+rVV10, with HSE06 for the gap that is marked so", "program": "dft", "known_error": "In our tests its exfoliation energies lay within the wide scatter of measurements for three crystals and 35% under the one measurement for a fourth, the gaps of 11 monolayers were on average a fifth narrower than tunnelling spectra give on a substrate (which itself narrows them), and the ionisation energies of three dichalcogenides were within 0.15 eV of the usual values on a substrate, so that with the narrow gaps their affinities came out 0.4 to 0.6 eV too large, while wide-gap BN's ionisation energy was 1.5 eV too small. Those tests were all without HSE06."}, "notes": ["Here k is in the reciprocal vectors of the layer's cell.", "The layer's values leave out spin–orbit coupling.", "The shortest contact between the crystal's layers is S–S.", "The layer was relaxed with about 14 Å of vacuum between its images, keeping its symmetry, and wasn't tested for distortions or unstable vibrations. Its cell is converged to about 0.3% by its stress, with any steps made between relaxations in fixed cells.", "The space group and the ground state are the bulk crystal's, as are the sizes of the errors in the later notes, though their warnings about the method hold for the layer too.", "The remaining notes are on the crystal's structure and ground state.", "The gap in r²SCAN+rVV10 is typically 20 to 30% too narrow, by our tests."], "caution": "Some of these results are doubtful; see the notes after them.", "structure": {"free_layer": {"layer_group_in_its_standard_setting": "p-1", "cell": {"a": 6.539, "b": 6.643, "gamma": 98.21}, "columns": ["element", "x", "y", "height_Å"], "atoms": [["Y", 0.2072, 0.7913, -0.455], ["Y", 0.7928, 0.2087, 0.455], ["As", 0.6975, 0.7477, -1.432], ["As", 0.3025, 0.2523, 1.432], ["S", 0.431, 0.7204, -2.667], ["S", 0.9306, 0.011, -1.81], ["S", 0.8898, 0.5061, -1.595], ["S", 0.3988, 0.2178, -0.646], ["S", 0.6012, 0.7822, 0.646], ["S", 0.1102, 0.4939, 1.595], ["S", 0.0694, 0.989, 1.81], ["S", 0.569, 0.2796, 2.667]], "relaxed_in": "r²SCAN+rVV10"}, "bulk_crystal": {"cell": {"a": 6.577, "b": 6.656, "c": 6.823, "alpha": 85.2, "beta": 87.94, "gamma": 81.31}, "sites": [["Y", "2i", 0.2066, 0.2015, 0.0695], ["As", "2i", 0.3087, 0.7633, 0.7933], ["S", "2i", 0.079, 0.0348, 0.7386], ["S", "2i", 0.115, 0.5279, 0.7682], ["S", "2i", 0.3991, 0.7744, 0.0984], ["S", "2i", 0.4215, 0.2607, 0.3897]], "relaxed_in": "r²SCAN+rVV10", "starting_structure": "a calculated one from the Alexandria database"}}, "values": {"exfoliation_energy_meV_per_Å2": 14.8, "exfoliation_energy_meV_per_atom": 53, "layer_band_gap_eV": 2.07, "layer_gap_is_direct": null, "layer_least_direct_gap_eV": 2.1, "layer_least_direct_gap_at": "Γ", "layer_band_gap_hse06_eV": 2.8, "layer_ionisation_energy_eV": 6.99, "layer_electron_affinity_eV": 4.92, "layer_magnetic_order": "none", "layer_thickness_between_outermost_nuclei_Å": 5.33, "layer_strain_when_freed_percent": {"least": -0.8, "greatest": 0.1}, "layer_spacing_in_the_crystal_Å": 6.8, "shortest_contact_between_layers_Å": 3.54}, "ground_state": {"method": "r²SCAN+rVV10", "program": "dft", "energy_above_hull_meV_per_atom": 67, "magnetic_order": "none"}, "notes_on_the_results": {"notes": ["The layer's gap comes out indirect, with its valence top at a point near k = (0.46, 0.07) and its conduction bottom at Γ, but by under 0.1 eV, too little for the method to settle.", "In HSE06, by the DFT code, at the same positions and without spin–orbit coupling, the layer's gap is 2.80 eV, direct or nearly so. The crystal's gap in HSE06 is 2.38 eV."]}, "run_times": {"this_property": ["r²SCAN+rVV10 single point, 7 runs (12 atoms, 4×4×4 k-mesh): 7 to 9 s each on 16 vCPUs (AMD EPYC), summing to 52 s.", "r²SCAN+rVV10 single point, 2 runs (12 atoms, 16 k-points, cell with vacuum): 13 to 14 s each on 4 vCPUs (AMD EPYC).", "r²SCAN+rVV10 relaxation in a fixed cell, 5 runs (12 atoms, 16 k-points, cell with vacuum): from 11 s to 15 s (both of those: 6 steps) on 16 vCPUs (AMD EPYC), summing to 63 s.", "r²SCAN+rVV10 single point with band energies, 2 runs (12 atoms, 16 k-points, cell with vacuum): 12 s (bands at 29 k-points) and 17 s (bands at 66 k-points) on 16 vCPUs (AMD EPYC).", "HSE06 single point with band energies (12 atoms, 12 k-points, bands at 2 k-points, cell with vacuum): 25 s on 32 vCPUs (AMD EPYC).", "HSE06 single point with band energies (12 atoms, 36 k-points, bands at 3 k-points): 24 s on 16 vCPUs (AMD EPYC).", "Together these used 60 vCPU-minutes."]}}